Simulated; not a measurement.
{"formula": "YFeRuB2", "space_group": "I-4m2", "property": "orbital make-up of the electronic states", "method": {"name": "r²SCAN, with Löwdin's projections of the states", "program": "our DFT code", "known_error": "In our tests on 61 crystals, our DFT code and VASP agreed within 0.05 eV on a centre and 1 point on a share nine times in ten, but another choice of orbitals often changes a share by 10 to 60% of itself, and typically moves a centre by 0.1 eV, or by 0.3 for an early metal's d and 0.7 for a metal's p."}, "notes": ["Our DFT code projects the states on free atoms' orbitals, made orthogonal by Löwdin's method, and our own script averages over energy, so counts and shares are approximate.", "A shell's centre is the mean energy of the middle 80% of its filled states, over all its element's atoms, and its marks are the means around their 10% and 90% points. Its count includes its share of the bonds, so a formally empty shell has one too.", "Energies are from the Fermi level, and states are counted down to −12 eV, or −17 for Y 4d and B 2p. A shell may have gaps between its marks, so its centre is a mean and needn't be a level. Weight in a distant band can pull a mark far out, and the centre too.", "Densities of states are of both spins, and are converged to about 5%, except beside narrow peaks and in dips. Those at the Fermi level are averaged over about 0.1 eV, so beside a steep edge they take in its tail.", "The rest of the states lies in shells that aren't named, such as most elements' outer s, or in no orbital, as between the atoms. Most metals' empty p shells aren't projected on, so their neighbours' counts and shares take in part of that weight.", "The d shell of Y is wide enough to take in part of the neighbours' states, so its weight in the filled states and at the Fermi level can be too high.", "The remaining notes are on the crystal's structure and ground state.", "r²SCAN puts the magnetic metals Cr, Fe and Co too low in energy beside many of their compounds, so one that has been made can seem unstable, most of all where that element is among its competing phases.", "r²SCAN can give a metal moments that are too large, or that the real one lacks, and can choose the wrong order."], "structure": {"cell": {"a": 3.638, "c": 9.846}, "sites": [["Y", "2a", 0, 0, 0], ["Fe", "2c", 0, 0.5, 0.25], ["Ru", "2d", 0, 0.5, 0.75], ["B", "4e", 0, 0, 0.3638]], "relaxed_in": "r²SCAN", "starting_structure": "a calculated one from the Alexandria database"}, "values": {"filled_shells": {"Y 4d": {"electrons_per_atom": 2.0, "centre_eV": -3.09, "lower_mark_eV": -7.7, "upper_mark_eV": -0.4}, "Fe 3d": {"electrons_per_atom": 6.6, "centre_eV": -2.95, "lower_mark_eV": -5.2, "upper_mark_eV": -1.0}, "Ru 4d": {"electrons_per_atom": 7.2, "centre_eV": -3.29, "lower_mark_eV": -6.2, "upper_mark_eV": -0.9}, "B 2p": {"electrons_per_atom": 2.5, "centre_eV": -3.28, "lower_mark_eV": -5.7, "upper_mark_eV": -1.1}}, "states_at_the_fermi_level_per_eV_per_atom": 0.48, "mean_states_per_eV_per_atom_in_ranges_from_the_fermi_level": {"−1.5 to 0 eV": 0.54, "−0.3 to 0 eV": 0.45, "0 to 0.3 eV": 0.47, "0 to 1.5 eV": 0.54}, "shares_at_the_fermi_level_percent": {"Fe 3d": 35, "Ru 4d": 23, "Y 4d": 18, "B 2p": 17, "the rest": 7}, "states_at_the_fermi_level_per_eV_per_atom_of_its_element": {"Y 4d": 0.42, "Fe 3d": 0.84, "Ru 4d": 0.54, "B 2p": 0.21}}, "ground_state": {"method": "r²SCAN", "program": "our DFT code", "energy_above_hull_meV_per_atom": 94, "magnetic_order": "ferromagnetic"}, "notes_on_the_results": {"notes": ["Within 1.5 eV of the Fermi level the density of states, per eV and atom and averaged over about 0.1 eV, is highest (0.80) at −1.35 eV. Within 1.5 eV of the Fermi level it is lowest (0.43) at +1.05 eV."]}, "run_times": {"this_property": ["Our DFT code, r²SCAN single point with density of states (5 atoms, 10×10×10 k-mesh, 19×19×19 k-mesh for the density of states, spin-polarised): 24 s on 16 vCPUs (AMD EPYC)."]}}